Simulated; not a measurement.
{"formula": "La2CoInSn", "space_group": "P4/mmm", "property": "Bader charges", "method": {"name": "r²SCAN, with Bader's analysis of the density", "program": "our DFT code", "known_error": "In our tests on over 100 crystals, our DFT code's and VASP's mean charges of an element differed by 0.01 e in the median, and by about 0.3 e at most, in perchlorates, where our DFT code's match a calculation with all the electrons."}, "notes": ["A Bader charge is not an oxidation state: in a salt it's usually smaller, and in an alloy it also counts how the atoms share the space.", "Our own script averages the atoms' charges, and gives any maximum of the density on a bond between two like atoms of a non-metal or metalloid to those atoms.", "Electrons between the atoms, as in an electride, count as an atom's unless the density has a maximum there.", "The values leave out spin–orbit coupling.", "The remaining notes are on the crystal's structure and ground state.", "r²SCAN puts the magnetic metals Cr, Fe and Co too low in energy beside many of their compounds, so one that has been made can seem unstable, most of all where that element is among its competing phases."], "structure": {"cell": {"a": 5.213, "c": 4.967}, "sites": [["La", "2e", 0, 0.5, 0.5], ["Co", "1b", 0, 0, 0.5], ["In", "1a", 0, 0, 0], ["Sn", "1c", 0.5, 0.5, 0]], "relaxed_in": "r²SCAN", "starting_structure": "a calculated one from the Alexandria database"}, "values": {"mean_charges_e": {"La": 1.23, "Co": -0.95, "In": -0.09, "Sn": -1.42}, "mean_basin_volumes_Å3": {"La": 24.3, "Co": 16.9, "In": 26.6, "Sn": 42.9}}, "ground_state": {"method": "r²SCAN", "program": "our DFT code", "energy_above_hull_meV_per_atom": 160, "magnetic_order": "none"}, "run_times": {"this_property": ["Our DFT code, r²SCAN single point with Bader charges (5 atoms, 640 k-points): 16 s on 4 vCPUs (AMD EPYC)."]}}